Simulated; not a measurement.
{"formula": "BaSrMg2", "space_group": "Fm-3m", "property": "surface energy and work function", "of": {"face": "(1 0 0)", "termination": "half a plane of Mg, with BaSr at 2.14 Å beneath it as cut"}, "method": {"name": "r²SCAN on a slab", "program": "dft", "known_error": "In our r²SCAN tests, work functions were 0.2 eV too low on average and up to 0.7 (37 faces of 16 crystals), and five elements' mean surface energies within 21% of measurement; compounds' are untested."}, "notes": ["The surface stress is rough: in our test on one face of a metal, it went from 0.8 to 1.9 N/m with the mesh and the thickness.", "The cut leaves half of one plane on each side, and a face that ends in a whole plane can have very different values.", "The cut breaks 10.9 Ba–Mg (3.71 Å), 10.9 Sr–Mg (3.71 Å) and 5.4 Ba–Sr (4.29 Å) bonds per nm², for the two new faces together.", "The slab is bare and stoichiometric. A learned potential (PET-OMat) chose its cut and starting positions, from which r²SCAN relaxed it. A reconstruction may have been missed, and no other thickness was tried."], "values": {"surface_energy_J_per_m2": 0.59, "work_function_eV": 3.07, "tensile_surface_stress_averaged_over_directions_N_per_m": 0.3, "outer_atoms_move_out_from_slab_middle_A": {"Mg": -0.04}}, "structure": {"cell": {"a": 8.575}, "sites": [["Ba", "4a", 0, 0, 0], ["Sr", "4b", 0.5, 0.5, 0.5], ["Mg", "8c", 0.25, 0.25, 0.25]], "relaxed_in": "r²SCAN", "starting_structure": "a calculated one from the Alexandria database", "slab": {"atoms": 32, "thickness_A": 17.1, "surface_cell": {"a": 6.06, "b": 12.13, "gamma": 90.0}}}, "ground_state": {"method": "r²SCAN", "program": "dft", "energy_above_hull_meV_per_atom": 38, "magnetic_order": "none"}, "notes_on_the_results": {"notes": ["Another cut of this face gives 0.58 J/m², as the mean of its two sides."]}, "run_times": {"this_property": ["The learned potential PET-OMat, first guess at the structure, which DFT may not use (4 atoms): 6 s on 4 vCPUs (AMD EPYC).", "The learned potential PET-OMat, screening and relaxations of candidate slabs, 3 runs (at most 112 atoms): from 20 s (1 face) to 94 s (9 faces) on 16 vCPUs, summing to 2.3 min.", "r²SCAN relaxation in a fixed cell, 6 runs (cell with vacuum): from 22 s (12 atoms, 36 k-points, 4 steps) to 2.1 min (32 atoms, 18 k-points, 5 steps) on 16 vCPUs (Intel Xeon), summing to 5.0 min.", "r²SCAN single point, 6 runs: from 12 s (16 atoms, 81 k-points, cell with vacuum) to 58 s (32 atoms, 45 k-points, cell with vacuum) on 16 vCPUs, summing to 3.4 min.", "r²SCAN single point, 5 runs: from 50 s (4 atoms, 1,134 k-points) to 94 s (4 atoms, 1,386 k-points) on 4 vCPUs (Intel Xeon), summing to 5.3 min.", "Together these used 3.2 vCPU-hours.", "These runs were for 6 cuts of its faces together."]}}